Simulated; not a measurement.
{"title": "A matched pair for the selective deposition of Mo: MoCl₅, with SiMe(NMe₂)₃ as the inhibitor, on TiN(100) and on SiO₂", "precursor": "MoCl₅ [molybdenum pentachloride]", "inhibitor": "SiMe(NMe₂)₃ [tris(dimethylamino)(methyl)silane]", "series": ["Selective deposition: MoCl₅ [molybdenum pentachloride], after each inhibitor, on two surfaces. The first is bare TiN(100), and the second is amorphous SiO₂ with 4.1 OH per nm²"], "method": "Plane-wave PAW DFT, on periodic slabs. Learned potentials quenched any glass and proposed the poses and paths, and r²SCAN+rVV10 refined the lowest, so it gives the structures, bond lengths and charges. The other functionals' energies are single points on those structures, with hybrids only where the slab has a gap. A lower pose or path may exist, and only a few sorts of first reaction were searched. On a layer those were up to three sorts at what is left of the surface, and one attack on the inhibitor.", "known_errors": "Such calculations failed our test of whether they predict a measured selectivity. A kinetic rule, which we fixed beforehand, turned their energies into a call of growth on one surface, on the other, or with no selectivity. It was right for 22 of 50 published cases (44%), where always saying “no selectivity” is right for 25. Of the 25 selective cases it got 6 and had 3 backwards, and it called 9 of the other 25 selective. Where all the functionals agreed it was right for 19 of 38. On 24 further cases it got 11, as does that same guess. This tests the slabs, the energies and that rule together, and says nothing of any one energy's accuracy. The simpler comparisons of rates that are given here weren't tested themselves, and neither they nor the methods' agreement should be read as a forecast of whether or where a film grows. Each surface is one small, ideal patch, which is taken to stay as it is. A rate is that of the most reactive site that was found, however scarce, so a face with few such sites can seem as reactive as one with many. Steps, grain boundaries, dirt, later reactions, the precursor's decomposition in the gas and the growth of nuclei are left out, so a ratio of first steps' rates isn't a film's selectivity. This method's transition states missed our check against measurements: r²SCAN+rVV10 put 18 of 19, mostly of small molecules on silicon and metals, lower against the gas than experiments do, and was off by 0.38 eV on average (76% of their mean size, or 3.7 decades in a rate at 250 °C), and rev-vdW-DF2 by 0.30 eV (59%). A second check judged r²SCAN+rVV10's mean errors by pass marks that we fixed beforehand. Its measurements are mostly of small molecules, and its desorptions mostly of weakly bound ones, near 200 K. The 55 free-energy barriers to desorption from metals were 22% off, mostly too high, which passes, but is no better than guessing one value for all (rev-vdW-DF2 was 30% off, mostly too low, and misses). Without Au and Ag r²SCAN+rVV10's error is 32%, which would miss. The 31 on bare oxides and graphite were 18% off, which passes (rev-vdW-DF2 was 29% off, and misses). The 20 prefactors of desorption were 1.5 decades off, mostly too high, which only just passes, but is no better than guessing one value for all. The 16 free-energy barriers to a first reaction on metals were 26% off, mostly too low, which misses (rev-vdW-DF2 was 26% off, mostly too low, and misses). The 14 free-energy barriers to a layer's decomposition on metals were 51% off, mostly too high, which misses, and is no better than guessing one value for all (rev-vdW-DF2 was 50% off, and misses). The worst was four times too high, in a perfect layer that left its fragments no free site, and 3 more layers gave no value. The 10 chances that a precursor reacts at a collision were 4.2 decades off, too high in 8, which misses, and is no better than guessing one value for all (rev-vdW-DF2 was 4.0 decades off, too high in 8, and misses). About half of those references are our estimates from the dose that saturates a face, whereas the calculation is for its best site. The 12 chances that H₂ or CH₄ reacts at a collision with a metal were 1.6 decades off, too high in 12, which passes (rev-vdW-DF2 was 1.0 decades off, too high in 10, and passes). The 43 full layers' densities were 27% off, which misses. On metals the outcome was right for 42 of 43 molecules that react on heating, and 18 of 27 that leave whole, which misses. Another 5 of its slowest cases hadn't ended. No rate was checked for a precursor of Mo, Ru or Hf, on a native oxide, or for any precursor on a layer. The SiO₂ slab isn't in its lowest form. The values here count from the slab as it was prepared, unless they say otherwise.", "definitions": "Energies are electronic ones, in eV, with no zero-point term. A binding energy, a top and a reaction energy count from the surface and the molecule apart, and are negative where they lie lower. A reaction's top is its highest saddle, or what stands in for one, and its products may lie higher still. Its barrier is that top above the whole molecule's bound state, as it's given. No barrier was searched between that state and the gas or a path's start, so the desorption barrier is taken as the binding's size. A reaction's values are those of the site where its path was followed, and its product may lie lower at another. A table of the fastest reaction's rates takes each method's own fastest at each temperature. But on a layer each reaction's way in from the gas was followed too, and gives the top where it's the harder step. A layer's loss counts from the intact layer, with any co-reactant apart. It's that of one of the better-held molecules, so a weaker one may go sooner, and the last ones later. A method that has no value for it is given r²SCAN+rVV10's in the fates. Those and the uptakes are a freshly dosed layer's, before any co-reactant. A star marks what is bound to the surface, and ·H a molecule or ligand that has taken up a hydrogen.", "rates": {"about": "Rates are by transition-state theory, from each named method's energies on r²SCAN+rVV10's structures, with a value for each temperature. The spread is the range of the methods' logarithms. rev-vdW-DF2 and optB88-vdW are close kin, so their agreement shows little. Gases are ideal, with their translation, rigid rotation, symmetry number and spin. Calculated vibrations are r²SCAN+rVV10's harmonic ones, of the whole molecule and of the surface's light atoms that it engages. A small imaginary one counts as real, and any under 50 cm⁻¹ is raised to that. Vibrations from the clean face are r²SCAN+rVV10's harmonic ones for the same sort of state without the inhibitor, so they leave out any entropy that crowding takes. Estimated vibrations come from a rule of ours, which turns a gas's rigid motions into soft vibrations and is fitted to calculated ones, so their prefactors are only typical ones. On 919 calculated states, most of them outside that fit, it misses the free energy's thermal part by 12% on average (about 13-fold in a rate at 280 °C), and by far more with bulky ligands, so it's shifted to match a like calculated state where there is one. Every site is taken to cover 0.2 nm², to match the calculated one, to ignore its neighbours and to trap each molecule that strikes it while it's empty. Desorption follows from that by detailed balance. “At once” marks a constant over kT/h, about 10¹³ s⁻¹, where this theory fails and no spread is given. A reaction's rate is how fast an unreacted site is converted for good, if that were its only reaction. A product can fall back until its by-product leaves, or until a further step uses it up, which is assumed to take a second. Only the time that a site spends unreacted is counted, so a rate can exceed that step's. A layer's group that leaves as a molecule counts as lost only once it's in the gas. An H atom that splits off an arriving molecule on a metal is assumed not to return. The rate includes the wait for a molecule, so it can't exceed the collisions, and methods that all reach that limit may still differ on the barrier. Tunnelling, other conformers and a weakly bound molecule's free gliding are left out, so the spread isn't the whole error. These are single steps on an ideal face, and not rates of growth.", "celsius": [250, 400, 550], "pressures_Pa": {"precursor": 10, "inhibitor": 100}}, "surfaces": {"TiN(100)": {"is": "bare TiN(100)", "work_function_eV": {"r²SCAN+rVV10": 2.79}}, "SiO₂": {"is": "amorphous SiO₂ with 4.1 OH per nm²", "note": "This is one patch of 1.5 nm² of one glass, whose sites differ from each other and from other patches'. It has strained small rings, and hollows about 5 Å deep.", "slab's_band_edges_from_the_vacuum_eV": {"r²SCAN+rVV10": {"highest_filled": -8.15, "lowest_empty": -1.93}, "HSE06-D3(BJ)": {"highest_filled": -9.09, "lowest_empty": -1.75}}}}, "precursor_on_the_clean_surfaces": {"TiN(100)": {"cell": "1.16 nm², 104 atoms before the gas, 3×3 k-points and 510 eV", "whole_molecule": {"held_by": "4 bonds between its Cl and the face's Ti and 1 bond between its Mo and the face's N", "shortest_distances_Å": {"its Cl to the face's Ti": 2.42, "its Mo to the face's N": 2.23}, "its_most_stretched_bond": "Mo–Cl, by 10%", "bader_charge_of_the_bound_molecule_e": -1.43, "binding_energy_eV": {"r²SCAN+rVV10": -6.57, "rev-vdW-DF2": -5.69, "optB88-vdW": -5.89, "spread": "0.88 eV (13%)"}, "vibrations": "calculated", "desorption": {"log10_prefactor_per_second_at_400_C": 18.9, "log10_rate_constant_per_second": {"r²SCAN+rVV10": [-43.1, -29.3, -20.5], "rev-vdW-DF2": [-34.6, -22.7, -15.1], "optB88-vdW": [-36.6, -24.2, -16.4], "spread": [8.5, 6.6, 5.4]}}}, "fastest_reaction_by_r²SCAN+rVV10_at_400_C": {"equation": "MoCl₅ → MoCl₄* + Cl*", "doubts": ["Some of these results are doubtful; see the notes after them."], "sort": "scission of its Mo–Cl bond", "lengths_at_its_top_Å": {"Mo–Cl, parting": 3.46}, "bader_charge_of_the_gas's_atoms_at_its_end_e": -1.78, "reaction_energy_eV": {"r²SCAN+rVV10": -6.79, "rev-vdW-DF2": -5.97, "optB88-vdW": -6.19, "spread": "0.82 eV (12%)"}, "vibrations": "calculated", "log10_prefactor_per_second_at_400_C": 12.8, "notes_on_the_results": {"doubts": ["By r²SCAN+rVV10 at 400 °C its product mostly falls back, so its rate rests on the assumed further step, and would be higher if that is quicker."]}}}, "SiO₂": {"cell": "1.45 nm², 101 atoms before the gas, 1×1 k-points and 540 eV", "whole_molecule": {"held_by": "1 bond between its Mo and the face's O and 1 hydrogen bond between its Cl and the face's H", "shortest_distances_Å": {"its Mo to the face's O": 2.28, "its Cl to the face's H": 2.11}, "bader_charge_of_the_bound_molecule_e": -0.04, "binding_energy_eV": {"r²SCAN+rVV10": -1.08, "rev-vdW-DF2": -0.9, "optB88-vdW": -1.18, "HSE06-D3(BJ)": -1.15, "spread": "0.28 eV (26%)"}, "vibrations": "calculated", "desorption": {"log10_prefactor_per_second_at_400_C": 17.6, "log10_rate_constant_per_second": {"r²SCAN+rVV10": [8.3, 10.4, 11.7], "rev-vdW-DF2": [10.0, 11.7, 12.8], "optB88-vdW": [7.4, 9.7, 11.1], "HSE06-D3(BJ)": [7.6, 9.9, 11.3], "spread": [2.6, 2.0, 1.7]}}}, "fastest_reaction_by_r²SCAN+rVV10_at_400_C": {"equation": "O–H* + MoCl₅ → O–MoCl₄* + HCl", "doubts": ["Some of these results are doubtful; see the notes after them."], "sort": "exchange of its Cl with the face's O–H", "lengths_at_its_top_Å": {"O–H, parting": 1.83, "H–Cl, forming": 1.31, "Mo–O, forming": 1.96}, "reaction_energy_with_the_by_product_in_the_gas_eV": {"r²SCAN+rVV10": -0.2, "rev-vdW-DF2": -0.15, "optB88-vdW": -0.4, "HSE06-D3(BJ)": -0.35, "spread": "0.25 eV (125%)"}, "the_same_with_the_product_settled_to_a_lower_form_which_the_rates_do_not_use_eV": {"r²SCAN+rVV10": -0.67, "rev-vdW-DF2": -0.5, "optB88-vdW": -0.65, "HSE06-D3(BJ)": -0.72, "spread": "0.22 eV (33%)"}, "desorption_barrier_of_the_by_product_eV": {"r²SCAN+rVV10": 0.34, "rev-vdW-DF2": 0.31, "optB88-vdW": 0.4, "HSE06-D3(BJ)": 0.37, "spread": "0.09 eV (26%)"}, "vibrations": "calculated", "log10_prefactor_per_second_at_400_C": 13.3, "notes_on_the_results": {"doubts": ["Another proposed path, which might be lower, came to nothing in DFT."]}}, "other_reactions": [{"equation": "MoCl₅ → MoCl₄* + Cl*", "no_result": "DFT followed it, but its top, its product or its rate was unsound, so its values are left out. As calculated it wasn't clearly faster than those that are given, though it might be."}]}}, "inhibitor_on_the_clean_surfaces": {"TiN(100)": {"cell": "1.16 nm², 104 atoms before the gas, 3×3 k-points and 510 eV", "whole_molecule": {"held_by": "2 bonds between its N and the face's Ti", "shortest_distances_Å": {"its N to the face's Ti": 2.57}, "its_most_stretched_bond": "Si–N, by 4%", "bader_charge_of_the_bound_molecule_e": -0.09, "binding_energy_eV": {"r²SCAN+rVV10": -1.31, "rev-vdW-DF2": -1.0, "optB88-vdW": -1.25, "spread": "0.31 eV (24%)"}, "vibrations": "calculated", "desorption": {"log10_prefactor_per_second_at_400_C": 21.0, "log10_rate_constant_per_second": {"r²SCAN+rVV10": [9.8, 12.3, "at once"], "rev-vdW-DF2": [12.8, "at once", "at once"], "optB88-vdW": [10.4, 12.8, "at once"], "spread": [3.0, null, null]}}}, "fastest_reaction_by_r²SCAN+rVV10_at_400_C": {"equation": "SiMe(NMe₂)₃ → C₇H₂₀N₃Si* + H*, by C–H scission, on the face's metal atoms", "doubts": ["Some of these results are doubtful; see the notes after them."], "sort": "scission of one of its C–H bonds on the face's metal atoms", "lengths_at_its_top_Å": {"C–H, parting": 1.69}, "bader_charge_of_the_gas's_atoms_at_its_end_e": -1.1, "reaction_energy_eV": {"r²SCAN+rVV10": -0.93, "rev-vdW-DF2": -0.41, "optB88-vdW": -0.75, "spread": "0.52 eV (56%)"}, "vibrations": "calculated", "log10_prefactor_per_second_at_400_C": 12.8, "notes_on_the_results": {"doubts": ["By r²SCAN+rVV10 at 400 °C its H could return within a second, so its rate holds only if that H is carried off."]}}, "other_reactions": [{"equation": "SiMe(NMe₂)₃ → SiMe(NMe₂)₂* + NMe₂*", "r²SCAN+rVV10": {"reaction_energy_eV": -1.24}, "notes_on_the_results": {"doubts": ["At 400 °C its product mostly falls back."]}}, {"equation": "SiMe(NMe₂)₃ → C₇H₂₀N₃Si* + H*, by C–H scission, with the H going to the face's N", "r²SCAN+rVV10": {"reaction_energy_eV": -0.41}, "notes_on_the_results": {"doubts": ["At 400 °C its product mostly falls back."]}}]}, "SiO₂": {"cell": "1.45 nm², 101 atoms before the gas, 1×1 k-points and 540 eV", "whole_molecule": {"held_by": "2 hydrogen bonds between its N and the face's H", "shortest_distances_Å": {"its N to the face's H": 1.64}, "bader_charge_of_the_bound_molecule_e": 0.17, "binding_energy_eV": {"r²SCAN+rVV10": -1.27, "rev-vdW-DF2": -1.18, "optB88-vdW": -1.46, "HSE06-D3(BJ)": -1.28, "ωB97M-V": -1.21, "spread": "0.28 eV (22%)"}, "vibrations": "calculated", "desorption": {"log10_prefactor_per_second_at_400_C": 20.2, "log10_rate_constant_per_second": {"r²SCAN+rVV10": [9.1, 11.6, 13.1], "rev-vdW-DF2": [9.9, 12.2, "at once"], "optB88-vdW": [7.2, 10.2, 12.0], "HSE06-D3(BJ)": [9.0, 11.5, 13.1], "ωB97M-V": [9.7, 12.0, "at once"], "spread": [2.7, 2.0, null]}}}, "fastest_reaction_by_r²SCAN+rVV10_at_400_C": {"equation": "O–H* + SiMe(NMe₂)₃ → O–SiMe(NMe₂)₂* + HNMe₂", "sort": "exchange of its NMe₂ with the face's O–H", "lengths_at_its_top_Å": {"O–H, parting": 2.11, "H–N, forming": 1.02, "Si–O, forming": 2.09}, "desorption_barrier_of_the_by_product_eV": {"r²SCAN+rVV10": 0.29, "rev-vdW-DF2": 0.19, "optB88-vdW": 0.32, "HSE06-D3(BJ)": 0.25, "ωB97M-V": 0.32, "spread": "0.13 eV (45%)"}, "vibrations": "calculated", "log10_prefactor_per_second_at_400_C": 12.2}, "other_reactions": [{"equation": "SiMe(NMe₂)₃ → SiC₇H₂₁N₃(H)*, with what it took from the face in brackets", "r²SCAN+rVV10": {"reaction_energy_eV": -1.45}, "notes_on_the_results": {"doubts": ["At 400 °C its product mostly falls back."]}}]}}, "inhibitor_layers": {"TiN(100)": {"form": "a layer of SiC₇H₂₀N₃ from SiMe(NMe₂)₃, held by C–Ti and N–Ti bonds (SiMe(NMe₂)₃ → SiC₇H₂₀N₃* + ½ H₂)", "doubts": ["Some of these results are doubtful; see the notes after them."], "molecules_in_the_cell": 2, "molecules_per_nm2": 1.1, "height_Å": 5.5, "bonds_to_the_face": {"C–Ti": {"for_each_molecule": 1.0, "mean_Å": 2.22}, "N–Ti": {"for_each_molecule": 2.0, "mean_Å": 2.45}}, "share_of_the_face_hidden_from_above": 0.67, "widest_opening_from_above_Å": 4.4, "widest_opening_with_one_missing_Å": 9.6, "energy_of_adding_the_first_eV": {"r²SCAN+rVV10": -0.92, "rev-vdW-DF2": -0.54, "optB88-vdW": -0.82, "spread": "0.38 eV (41%)"}, "notes_on_the_results": {"doubts": ["By r²SCAN+rVV10 this form wouldn't be taken up in 100 s at 100 Pa and then stay for a second, between 100 and 300 °C, so the layer may not form.", "The program warned of the cell with 1 molecule (density in vacuum).", "The program warned of the cell with 2 molecules (density in vacuum).", "The program warned of the cell with 3 molecules (density in vacuum)."]}}, "SiO₂": {"form": "a layer of SiC₅H₁₅N₂ from SiMe(NMe₂)₃, held by Si–O bonds, in place of some of the face's H (SiMe(NMe₂)₃ + H* → SiC₅H₁₅N₂* + C₂H₇N)", "molecules_in_the_cell": 2, "molecules_per_nm2": 1.4, "height_Å": 4.0, "bonds_to_the_face": {"Si–O": {"for_each_molecule": 1.0, "mean_Å": 1.65}}, "hydrogen_bonds": {"the face's O–H to its N": {"for_each_molecule": 0.5, "mean_Å": 1.71}}, "share_of_the_face_hidden_from_above": 0.59, "widest_opening_from_above_Å": 4.5, "widest_opening_with_one_missing_Å": 8.2, "face's_protons_left_in_the_cell": {"O–H": 4}, "energy_of_adding_the_first_eV": {"r²SCAN+rVV10": -1.49, "rev-vdW-DF2": -1.37, "optB88-vdW": -1.59, "HSE06-D3(BJ)": -1.5, "ωB97M-V": -1.46, "spread": "0.22 eV (15%)"}, "loss_by_heat": {"equation": "C₅H₁₅N₂Si* + H* → CH₄ + C₄H₁₂N₂Si*", "doubts": ["Some of these results are doubtful; see the notes after them."], "vibrations": "calculated", "log10_rate_per_molecule_per_second": {"r²SCAN+rVV10": [-12.5, -6.6, -2.8], "rev-vdW-DF2": [-11.1, -5.5, -1.9], "optB88-vdW": [-10.7, -5.2, -1.7], "HSE06-D3(BJ)": [-14.0, -7.7, -3.8], "ωB97M-V": [-12.3, -6.5, -2.7], "spread": [3.3, 2.5, 2.1]}, "notes_on_the_results": {"doubts": ["Its saddle is very loose, or another motion's."]}}}}, "precursor_on_a_full_layer": {"TiN(100)": "It wasn't calculated, since this layer isn't shown to stay at any of these temperatures, by any of the methods.", "SiO₂": {"cell": "1.45 nm², with 145 atoms in the slab and its layer, 1×1 k-points and a cutoff of 540 eV", "doubts": ["Some of these results are doubtful; see the notes after them."], "not_searched": ["The clean face's reaction MoCl₅ → MoCl₄* + Cl* wasn't searched here."], "whole_molecule": {"held_by": "the charge that it has traded with the surface, with hydrogen bonding of its Cl to the face's H", "shortest_distances_Å": {"its Cl to the face's H": 2.17}, "height_of_its_Mo_above_the_undisturbed_layer's_highest_heavy_atom_Å": 0.2, "bader_charge_of_the_bound_molecule_e": -0.49, "binding_energy_eV": {"r²SCAN+rVV10": -0.86, "rev-vdW-DF2": -0.71, "optB88-vdW": -0.98, "HSE06-D3(BJ)": -0.73, "spread": "0.27 eV (31%)"}, "vibrations": "estimated", "desorption": {"log10_prefactor_per_second_at_400_C": 16.5, "log10_rate_constant_per_second": {"r²SCAN+rVV10": [9.7, 11.2, 12.2], "rev-vdW-DF2": [11.1, 12.3, 13.1], "optB88-vdW": [8.5, 10.3, 11.4], "HSE06-D3(BJ)": [10.9, 12.2, 12.9], "spread": [2.6, 2.0, 1.7]}}}, "other_reactions": [{"equation": "O–[C₅H₁₅N₂Si]* + MoCl₅ → O–MoCl₄* + [C₅H₁₅N₂Si]Cl, where the inhibitor's group is in square brackets", "r²SCAN+rVV10": {"reaction_energy_with_the_by_product_in_the_gas_eV": 0.3}}], "notes_on_the_results": {"doubts": ["The bound precursor is partly or wholly an ion, with no bond to the face or the layer. Such ions repel, so this binding holds only for about one to a cell, and doesn't show that they would fill the sites."]}}}, "precursor_on_a_layer_with_one_molecule_missing": {"TiN(100)": "It wasn't calculated, since this layer isn't shown to stay at any of these temperatures, by any of the methods.", "SiO₂": {"cell": "1.45 nm², with 123 atoms in the slab and its layer, 1×1 k-points and a cutoff of 540 eV", "not_searched": ["The clean face's reaction MoCl₅ → MoCl₄* + Cl* wasn't searched here."], "whole_molecule": {"held_by": "bonding of its Mo to the face's O and hydrogen bonding of its Cl to the face's H", "shortest_distances_Å": {"its Cl to the face's H": 2.02, "its Mo to the face's O": 2.34}, "height_of_its_Mo_above_the_undisturbed_layer's_highest_heavy_atom_Å": -1.8, "bader_charge_of_the_bound_molecule_e": -0.22, "binding_energy_eV": {"r²SCAN+rVV10": -1.32, "rev-vdW-DF2": -1.12, "optB88-vdW": -1.46, "HSE06-D3(BJ)": -1.32, "spread": "0.34 eV (26%)"}, "vibrations": "estimated", "desorption": {"log10_prefactor_per_second_at_400_C": 18.3, "log10_rate_constant_per_second": {"r²SCAN+rVV10": [6.0, 8.8, 10.5], "rev-vdW-DF2": [7.9, 10.3, 11.7], "optB88-vdW": [4.6, 7.7, 9.6], "HSE06-D3(BJ)": [6.0, 8.8, 10.5], "spread": [3.3, 2.6, 2.1]}}}, "fastest_reaction_by_r²SCAN+rVV10_at_400_C": {"equation": "O–H* + MoCl₅ → O–MoCl₄* + HCl", "sort": "exchange of its Cl with the face's O–H", "lengths_at_its_top_Å": {"O–H, parting": 1.69, "H–Cl, forming": 1.32, "Mo–O, forming": 1.99}, "reaction_energy_with_the_by_product_in_the_gas_eV": {"r²SCAN+rVV10": -0.31, "rev-vdW-DF2": -0.24, "optB88-vdW": -0.53, "HSE06-D3(BJ)": -0.42, "spread": "0.29 eV (94%)"}, "desorption_barrier_of_the_by_product_eV": {"r²SCAN+rVV10": 0.36, "rev-vdW-DF2": 0.34, "optB88-vdW": 0.4, "HSE06-D3(BJ)": 0.35, "spread": "0.06 eV (17%)"}, "vibrations": "calculated and from the clean face and estimated", "log10_prefactor_per_second_at_400_C": 13.2}, "other_reactions": [{"equation": "O–[C₅H₁₅N₂Si]* + MoCl₅ → O–MoCl₄* + [C₅H₁₅N₂Si]Cl, where the inhibitor's group is in square brackets", "r²SCAN+rVV10": {"reaction_energy_with_the_by_product_in_the_gas_eV": 0.42}}]}}, "comparison": {"about": "These are calculated steps on ideal slabs, and no forecast of whether or where a film grows, even where the methods agree. A rule that we built on such steps called 22 of 50 published cases of selective deposition rightly (44%), where always saying “no selectivity” gets 25. What follows comes from the same states as the rates above. The precursor's uptake is how often an empty site gains it for at least a second. Where the bound molecule stays that long, every collision is assumed to count, less any that a calculated saddle before that state turns back. Otherwise it's the collisions times the chance of its likeliest reaction that leaves its central atom there. It has a range where a product can fall back or carry that atom off, or where the whole molecule, if it ignored its neighbours, would fill most sites but leaves within a second, as the further step that uses that state up takes a second or no time. Where r²SCAN+rVV10 has a by-product leave within that second, its calculated exit is the further step, and gives no range. By our own criterion the inhibitor stays where a lone molecule takes the layer's form within 100 s at 100 Pa, and then can't return to the gas within a second. A form that loses an H to a metal, or an acidic one to a bare metallic nitride's N or a metal's adsorbed O (whose hop to the metal is assumed), stays instead unless it's over 0.2 eV uphill in free energy, with that H adsorbed or gone as H₂ at 0.1 Pa, and always where we lack the H's energy. The layer is then taken to be complete, unless heat removes one of its molecules, or takes one over the top of a scission on a metal (other than a β hydrogen's), within a second, which may only thin it, and the precursor then has no rate. Nor has it where a form that wouldn't last crosses such a top, or loses one of two fragments other than H, sooner than it returns to the gas. Otherwise, where no form stays the surface is taken to be clean, though a few molecules may still break there, and where only another form does, whose layer wasn't calculated, the precursor has no rate. A layer is full by our own cut-off on what a further molecule gains, and a missing molecule's site is as it was before the inhibitor came. Further bonds, cross-links and reactions of a molecule's leftover ligands are left out, and only a few sorts of loss were searched. A form that has given off a by-product is assumed not to return, though on a hydroxylated oxide it might, by taking a neighbouring OH's proton.", "the_inhibitor's_fate": {"TiN(100)": {"r²SCAN+rVV10": ["reacts too slowly to stay", "doesn't stay", "doesn't stay"], "rev-vdW-DF2": ["doesn't stay", "doesn't stay", "doesn't stay"], "optB88-vdW": ["reacts too slowly to stay", "doesn't stay", "doesn't stay"]}, "SiO₂": {"r²SCAN+rVV10": ["stays", "stays", "stays"], "rev-vdW-DF2": ["stays", "stays", "stays"], "optB88-vdW": ["stays", "stays", "stays"], "HSE06-D3(BJ)": ["stays", "stays", "stays"], "ωB97M-V": ["stays", "stays", "stays"]}}, "log10_of_the_precursor's_uptake_on_TiN(100)_over_that_on_SiO₂": {"without the inhibitor": {"r²SCAN+rVV10": [1.0, 1.8, 2.2], "rev-vdW-DF2": [2.0, 2.5, 2.8], "optB88-vdW": [0.0, 0.4, 1.0], "spread": [2.0, 2.1, 1.8]}}, "at_400_C": {"the inhibitor": "By r²SCAN+rVV10, on TiN(100) the inhibitor doesn't stay, and on SiO₂ it stays. On SiO₂ one more molecule would still lower the free energy, by up to 0.8 eV, so a real layer may be denser, and may block better. On SiO₂ each of its molecules keeps a reactive group on its Si, whose further reactions are left out. On SiO₂ no rate is given for the layer's loss by H₂.", "without the inhibitor": "By r²SCAN+rVV10, on TiN(100) the precursor binds by 6.6 eV and stays, and is assumed to be taken up at every collision, which is an upper limit, as any barrier on its way in is left out. On SiO₂ the precursor is taken up by reacting (O–H* + MoCl₅ → O–MoCl₄* + HCl), at about 10^2 s⁻¹. On SiO₂ that reaction may have an easier way than the one that is given, so the rate may be too low. Its calculated uptake is at least tenfold faster on TiN(100) by r²SCAN+rVV10 and rev-vdW-DF2, but within tenfold on the two by optB88-vdW. It's over 1 s⁻¹ on both by all 3 methods."}}, "run_times": {"about": "Measured hours of all the calculations that this pair draws on, most of which other records share. A card is a GPU.", "programs": ["dft", "dft", "PET-MAD-S 1.6.0", "simple-dftd3 1.7"], "r²SCAN+rVV10": {"core_hours": 1360.12}, "rev-vdW-DF2": {"core_hours": 99.25}, "optB88-vdW": {"core_hours": 90.5}, "HSE06-D3(BJ)": {"core_hours": 116.47, "card_hours": 0.07}, "ωB97M-V": {"core_hours": 60.44, "card_hours": 0.02}, "searches, and other runs": {"core_hours": 392.07, "card_hours": 0.15}}}